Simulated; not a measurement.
{"formula": "Cs2UO2Br4", "space_group": "P2_1/c", "property": "Seebeck coefficient against doping and temperature", "of": {"carriers": "holes"}, "method": {"name": "Boltzmann equation at a constant relaxation time, on HSE06's bands with spin–orbit coupling, as our own script fitted them to its levels and r²SCAN's", "program": "The DFT code and BoltzTraP2 26.3.1", "known_error": "In our only tests with gaps over 1 eV in r²SCAN, on three oxides and TiCoSb, whose gaps reach 2.2 eV, it fell short of all 14 measured coefficients, typically by a third."}, "notes": ["BoltzTraP2 interpolated the bands from 52 k-points that symmetry leaves distinct, and misses further points near the edges by about 2 meV.", "Each mass is that of one parabolic band with as many holes and the same conductivity or Seebeck coefficient.", "The values without an axis are for grains of all orientations side by side. In so low a symmetry the axes are the conductivity's principal ones, which are found anew at each doping and temperature.", "While one sign of carrier conducts, the coefficient depends on how the relaxation time changes with energy, and not on its length. The second set of values has scattering in proportion to the density of states, which in doped crystals missed measurements by more, nearly always falling short, and sometimes had the wrong sign.", "Doping only moves the Fermi level in the static crystal's bands, which is crude at 10²¹ per cm³. Phonon drag and polarons are left out, and whether the crystal can be so doped or so heated isn't calculated.", "The remaining notes are on the crystal's structure and ground state.", "Where empty 5f levels set the gap, that in r²SCAN+rVV10 can be far narrower than a hybrid functional's, and we haven't tested it against measurement.", "With spin–orbit coupling a gap in r²SCAN+rVV10 is usually too narrow, so it needn't be nearer the real one than the gap without."], "caution": "Some of these results are doubtful; see the notes after them.", "structure": {"cell": {"a": 6.372, "b": 9.68, "c": 9.862, "beta": 104.24}, "sites": [["Cs", "4e", 0.3258, 0.1186, 0.6628], ["U", "2a", 0, 0, 0], ["O", "4e", 0.2134, 0.1002, 0.963], ["Br", "4e", 0.1571, 0.0602, 0.2869], ["Br", "4e", 0.2576, 0.7404, 0.5279]], "relaxed_in": "r²SCAN+rVV10", "starting_structure": "a measured one from the Crystallography Open Database"}, "values": {"net_doping_per_cm3": [1e+18, 1e+19, 1e+20, 1e+21], "seebeck_coefficient_microvolt_per_K": {"300 K": [694, 496, 298, 100], "600 K": [750, 551, 353, 155], "900 K": [786, 587, 389, 192]}, "seebeck_coefficient_with_scattering_by_density_of_states_microvolt_per_K": {"300 K": [652, 454, 262, 111], "600 K": [738, 540, 342, 148], "900 K": [769, 571, 372, 173]}, "seebeck_coefficient_by_axis_microvolt_per_K": {"best conducting": {"300 K": [705, 506, 308, 105], "600 K": [747, 549, 350, 148], "900 K": [778, 579, 381, 182]}, "second": {"300 K": [688, 490, 292, 97], "600 K": [751, 553, 355, 160], "900 K": [788, 589, 391, 194]}, "third": {"300 K": [666, 468, 271, 77], "600 K": [756, 557, 360, 177], "900 K": [819, 621, 424, 236]}}, "conductivity_over_relaxation_time_1e18_per_ohm_m_s": {"300 K": [0.0024, 0.024, 0.23, 1.7], "600 K": [0.0014, 0.014, 0.13, 1.1], "900 K": [0.00099, 0.0099, 0.097, 0.86]}, "conductivity_over_relaxation_time_by_axis_1e18_per_ohm_m_s": {"best conducting": {"300 K": [0.0037, 0.037, 0.36, 2.8], "600 K": [0.0022, 0.022, 0.22, 1.8], "900 K": [0.0015, 0.015, 0.15, 1.3]}, "second": {"300 K": [0.0027, 0.027, 0.26, 1.8], "600 K": [0.0015, 0.015, 0.15, 1.3], "900 K": [0.0011, 0.011, 0.11, 0.98]}, "third": {"300 K": [0.00075, 0.0075, 0.07, 0.42], "600 K": [0.00038, 0.0038, 0.037, 0.3], "900 K": [0.0003, 0.003, 0.03, 0.28]}}, "fermi_level_below_the_valence_band_top_eV": {"300 K": [-0.16, -0.1, -0.04, 0.03], "600 K": [-0.37, -0.25, -0.13, 0.0], "900 K": [-0.6, -0.42, -0.24, -0.05]}, "conductivity_mass_in_electron_masses": {"300 K": [12, 12, 12, 17], "600 K": [21, 21, 21, 25], "900 K": [29, 29, 29, 33]}, "seebeck_mass_in_electron_masses": {"300 K": [4.7, 4.7, 4.7, 3.6], "600 K": [3.6, 3.6, 3.6, 3.2], "900 K": [3.2, 3.2, 3.2, 3.0]}, "highest_power_factor_over_relaxation_time_1e10_W_per_m_K2_s": {"300 K": 2.7, "600 K": 2.9, "900 K": 3.2}, "doping_at_that_power_factor_per_cm3": {"300 K": 3e+20, "600 K": 6e+20, "900 K": 1e+21}, "seebeck_coefficient_at_that_power_factor_microvolt_per_K": {"300 K": 194, "600 K": 194, "900 K": 192}, "gap_of_these_bands_eV": 3.11}, "ground_state": {"method": "r²SCAN+rVV10", "program": "dft", "energy_above_hull_meV_per_atom": 0, "magnetic_order": "none"}, "notes_on_the_results": {"notes": ["The holes are so heavy that they may hop rather than move in bands, which the calculation assumes.", "The bands are r²SCAN's, corrected by a fit to HSE06's own levels at 39 k-points. Near the edges the fit misses a point that is left out of it by about 7 meV, on average.", "The bands have a gap of 3.11 eV, against a gap of 1.96 eV in r²SCAN with spin–orbit coupling. HSE06 places f bands only roughly, so these results would be unreliable if the narrow f bands of U lay near a band edge, which this calculation doesn't tell.", "Within 0.3 eV of their top, the valence bands have maxima at the zone-boundary point k = (0.5, 0, 0) (one valley), at the zone-boundary point k = (0.5, 0, −0.5) (one valley, 0.12 eV lower), at a point near k = (0.23, 0, −0.38) (2 valleys, 0.22 eV lower), at the zone-boundary point k = (0.5, 0.5, −0.5) (one valley, 0.26 eV lower) and further off at other points. Here k is in the reciprocal axes of the conventional cell. Near the valence band's top the fit misses one of HSE06's own levels by 29 meV, so a valley there may be only the fit's, and the holes' masses and coefficients may be well off. Valleys with a barrier of under 15 meV between them count as one.", "The highest power factor is sought among the dopings of 10¹⁷ to 10²¹ per cm³ that give the coefficient the carriers' own sign, and leave the Fermi level within 0.5 eV of the gap. At 900 K it is still rising at one of those limits."]}, "run_times": {"this_property": ["r²SCAN single point (18 atoms, 20 k-points): 13 s on 4 vCPUs (AMD EPYC).", "r²SCAN single point (18 atoms, 60 k-points): 12 s on 16 vCPUs (AMD EPYC).", "r²SCAN single point with band energies (18 atoms, 20 k-points, bands at 75 k-points): 27 s on 16 vCPUs (AMD EPYC).", "r²SCAN single point with band energies (18 atoms, 20 k-points, bands at 10 k-points): 28 s on 4 vCPUs (AMD EPYC).", "r²SCAN+SOC single point with band energies, 4 runs (18 atoms, 20 k-points): from 23 s (bands at 4 k-points) to 45 s (bands at 28 k-points) on 16 vCPUs, summing to 2.2 min.", "Gaussian-process model of a hybrid's correction to the bands, 4 runs: 1 to 2 s each on 4 vCPUs (Intel Xeon), summing to 5 s.", "HSE06+SOC single point with band energies, 3 runs (18 atoms, 6 k-points, light settings): from 3.5 min (bands at 5 k-points) to 33 min (bands at 18 k-points) on 32 vCPUs (AMD EPYC), summing to 52 min.", "BoltzTraP2, band interpolation and Boltzmann transport (18 atoms, 24 bands, 52 irreducible k-points): 4 s on 4 vCPUs (Intel Xeon).", "BoltzTraP2, band interpolation and search for valleys (18 atoms, 24 bands, 52 irreducible k-points): 3 s on 4 vCPUs (Intel Xeon).", "Together these used 28 vCPU-hours."]}}